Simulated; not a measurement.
{"property": "hyperfine couplings of a paramagnetic defect, as ESR and ENDOR would see them", "host": "wurtzite GaN", "formula": "GaN", "defect": "Cr on a site of Ga", "symbol": "Cr_Ga", "charge": 0, "spin_S": "3/2", "method": "Every coupling is calculated by DFT, and not measured, in the plane-wave PAW program VASP 6.6.1 (a patched build), with the tensors as in Szász, Hornos, Marsman and Gali (Phys. Rev. B 88, 075202). Each is under its method's name: the screened hybrid HSE06; DD-PBE0, an unscreened hybrid with a share of 1/ε∞ = 0.184 of exact exchange (with ε∞ from r²SCAN in our DFT code); the meta-GGA r²SCAN; or the GGA PBEsol. With less exact exchange a trapped carrier tends to spread further. The cell has 156 sites, on r²SCAN's lattice from our DFT code, with the Γ point alone, a cutoff of 405 eV and the PAW files Cr_pv, Ga_d_GW and N. The starting structure and the spin came from an earlier search over sites, shapes and spins, in r²SCAN and HSE06 in our DFT code. That state was first relaxed more tightly in HSE06 in that program. HSE06 relaxed it at that spin, aiming at forces under 0.05 eV/Å. Each method was then made self-consistent at that one structure and spin, from HSE06's orbitals. To show the one k-point's error, which is probably smaller in the hybrids, PBEsol was also run on a 2×2×2 Monkhorst–Pack mesh. The contact term includes VASP's perturbative term for the core's polarisation at Cr and N, which VASP finds with a GGA's potential in every method. It leaves out the frozen core's polarisation at Ga. No zero-field splitting is given, since this method can't give one for spins on heavier atoms or on separate anions. The calculation is scalar-relativistic, with no spin–orbit coupling, and so has no g shift and no orbital term. It has no vibrations either. Nuclear spins, moments and abundances are from EasySpin's table, after Stone (IAEA INDC(NDS)-0658 and 0650).", "lab_check": "For transition-metal guests' own nuclei, the method missed its check against 28 measured couplings: HSE06's median error in a coupling's size was 39%, with 8 within 30%. DD-PBE0's was 39%, r²SCAN's 51% and PBEsol's 48%. Even the 16 d³ and d⁵ ions of V to Fe, which have little orbital moment, were all too small in size in HSE06, by 30 to 57%. The 5 d⁷ and d⁸ ions of Co, Ni and Cu, whose orbital term is left out, were all too large, by 15 to 216%. For nuclei other than transition-metal guests' own, the method passed its check against 73 measured couplings of 45 centres: HSE06's median error in a coupling's size was 7%, with 65 within 30%. DD-PBE0's was 7%, r²SCAN's 10% and PBEsol's 19%. HSE06's median error in 16 measured quadrupole couplings' sizes was 8%, and 58 of 71 centres had the point group of their source's model. Signs weren't checked, and many of the measured values were read from abstracts or from others' tables. Another 8 measured centres have no finished calculation.", "known_error": "In tests in HSE06 on a few centres, the largest coupling of the atom with the most spin changed by up to 7% in a cell twice as large (5 centres, in SiC, AlN, Si₃N₄ and HfO₂), by up to 3% with a higher cutoff and finer grids (9 centres), and by under 1% when relaxed further (10). In the first two of those tests, weaker couplings changed by up to 11% and 6%. All of those were at the Γ point. For five more centres in smaller cells of InGaZnO₄, In₂O₃ and ZnO, three of them at a mean-value point, the higher cutoff and finer grids changed none by over 4%. In narrower gaps the spin reaches further, and the errors are larger: for Se⁺ in Si, in PBEsol, 512 sites on a mesh changed the nearest Si's coupling by about 20%, and a weaker one by over a factor of two. Each PAW file was tested on a few small radicals or free ions, against all-electron X2C in PySCF in the same functional, with the coupling's operator by our own code. Each isotope below has VASP's error in a for the worst test with s-like spin, and for the worst with pure p or d spin, whose a comes from polarisation alone, where there was such a test. Those errors are percentages of the all-electron HSE06 value, and a positive one lies on the side away from zero. With p or d spin, much of r²SCAN's and PBEsol's difference from HSE06 in a is this error in the core's treatment, so b and the atoms' spins compare the functionals more fairly. The field gradients weren't tested in that way. Quadrupole couplings of B, Zn, Ga, Ge and In may be somewhat off. Searching 47 defects again, with three times the random moves, found a state that was over 0.1 eV lower at 5 of their 154 stable charges (3%), all in oxides.", "definitions": "Couplings are for H = S·A·I, with the state's whole spin S, and include the sign of the isotope's magnetic moment. The isotropic part a is the contact term. The axial part b is half of the dipolar principal value of largest size, so an axial tensor has a + 2b along its axis and a − b across it. At g = 2, 28.0 MHz splits a line by 1 mT. Vzz is the electric field gradient's principal value of largest size, and η is |Vxx − Vyy|/|Vzz|. In the methods other than HSE06, b and Vzz are from the principal values whose axes lie nearest to HSE06's. An atom's spin is the net spin, in electrons, of all the space that is nearer to it than to any other atom, so a vacancy's is shared among its neighbours. The parts by angular momentum are those within its PAW sphere, which misses much of a diffuse orbital and can take in some of a neighbour's. Places are in Å from the defect's middle. They and the axes are in the Cartesian frame of the primitive cell below. A small v is a vacancy.", "notes": ["In PBEsol a level is partly filled, or a filled one lies above an empty one, so there the state isn't a gapped ground state at this spin.", "Spin lies in the d shell of Cr. Except in high-spin d⁵ and octahedral d³, the missing orbital term can change its couplings by up to a factor of three, or even their sign."], "structure_in_HSE06": {"in_words": "One Cr lies on a 4-fold site of Ga, with 4 N at 1.95 to 1.98 Å.", "atoms_as_element_x_y_z_spin": ["Cr 0.00 0.00 0.00 2.82", "N -1.61 -0.94 -0.59 0.00", "N -0.01 -0.01 1.96 0.00", "N 1.60 -1.00 -0.59 0.03", "N -0.06 1.89 -0.59 0.03"]}, "spin_on_all_atoms_by_element": {"HSE06": {"Cr": 2.82, "Ga": 0.1, "N": 0.08}, "DD-PBE0": {"Cr": 2.79, "Ga": 0.1, "N": 0.1}, "r²SCAN": {"Cr": 2.75, "Ga": 0.12, "N": 0.13}, "PBEsol": {"Cr": 2.6, "Ga": 0.2, "N": 0.2}, "PBEsol on the mesh": {"Cr": 2.67, "Ga": 0.16, "N": 0.17}}, "isotopes": {"⁵³Cr": {"I": "3/2", "γ/2π_MHz/T": -2.411, "Q_barn": -0.15, "natural_abundance_percent": 9.501, "tests_on_radicals": {"with pure d spin": {"all_electron_a_in_HSE06_MHz": 62.9, "VASP's_error_percent": {"HSE06": 1, "r²SCAN": 27, "PBEsol": 7}}}}, "⁶⁹Ga": {"I": "3/2", "γ/2π_MHz/T": 10.248, "Q_barn": 0.171, "natural_abundance_percent": 60.108, "tests_on_radicals": {"with s-like spin": {"all_electron_a_in_HSE06_MHz": 1783, "VASP's_error_percent": {"HSE06": -1, "r²SCAN": -3, "PBEsol": 0}}, "with pure p spin": {"all_electron_a_in_HSE06_MHz": -310, "VASP's_error_percent": {"HSE06": 22, "r²SCAN": 31, "PBEsol": 5}}, "VASP's_error_in_b_in_HSE06_percent": -2}}, "¹⁴N": {"I": "1", "γ/2π_MHz/T": 3.078, "Q_barn": 0.02044, "natural_abundance_percent": 99.632, "tests_on_radicals": {"with s-like spin": {"all_electron_a_in_HSE06_MHz": 127, "VASP's_error_percent": {"HSE06": 2, "r²SCAN": 13, "PBEsol": 5}}, "with pure p spin": {"all_electron_a_in_HSE06_MHz": 26.2, "VASP's_error_percent": {"HSE06": 6, "r²SCAN": 67, "PBEsol": 22}}, "VASP's_error_in_b_in_HSE06_percent": 3}}}, "about_the_shells": "No symmetry was imposed on the runs. The approximate point group has those of the crystal's operations that keep the nearby atoms within 0.07 Å (0.2 Å in a flexible network, if its bonds match), and the main spins and their couplings within 15%, in HSE06 or on a mesh if one was run. Spins and tensors are averaged over it, since the supercell and its k-point often have less symmetry than the defect. Where they split like nuclei by more than that, the group found is too low. A shell is the nuclei of one element that lie about as far from the defect's middle and whose principal values match within about 5% of the largest, by symmetry or by chance. Its values are their mean, and its place, neighbours and axis are those of one of them. Only the defect's own atoms, those with the most spin and the most strongly coupled are given, and none that lies nearly as close to the defect's image in the next cell. The values are for one frozen structure, whose spin can be gathered on fewer atoms than ESR finds. A real centre that hops or tunnels between like distortions shows their average, and one on another of the host's sites may differ.", "approximate_point_group": "Cs", "shells": [{"nucleus": "⁵³Cr", "count": 1, "role": "the defect's own and the one with the most spin in HSE06", "place_Å": "0.00 0.00 0.00", "neighbours": "4 N at 1.95 to 1.98 Å", "spin_on_each_atom": {"HSE06": 2.82, "DD-PBE0": 2.792, "r²SCAN": 2.752, "PBEsol": 2.601, "PBEsol on the mesh": 2.674}, "spin_in_its_sphere_in_HSE06": {"s": 0.028, "p": 0.036, "d": 2.721}, "isotropic_a_MHz": {"HSE06": 21.5, "DD-PBE0": 20.8, "r²SCAN": 17.1, "PBEsol": 17.9, "PBEsol on the mesh": 18.8}, "core's_part_of_a_in_HSE06_MHz": 51.6, "axial_b_MHz": {"HSE06": 5.09, "DD-PBE0": 5.07, "r²SCAN": 4.36, "PBEsol": 4.24, "PBEsol on the mesh": 4.89}, "principal_values_in_HSE06_MHz": [31.6, 17.3, 15.5], "axis_of_b_in_HSE06": "0.51 0.30 0.80", "quadrupole_coupling_eQVzz/h_MHz": {"HSE06": -29.5, "DD-PBE0": -29.2, "r²SCAN": -25.9, "PBEsol": -24.3, "PBEsol on the mesh": -27.9}, "η_in_HSE06": 0.67}, {"nucleus": "⁶⁹Ga", "count": 2, "place_Å": "-3.20 -0.01 0.04", "from_the_nearest_atom_with_the_most_spin_Å": 3.2, "neighbours": "4 N at 1.95 Å", "spin_on_each_atom": {"HSE06": 0.011, "DD-PBE0": 0.011, "r²SCAN": 0.013, "PBEsol": 0.015, "PBEsol on the mesh": 0.016}, "spin_in_its_sphere_in_HSE06": {"s": 0.004, "p": 0.006, "d": 0.001}, "isotropic_a_MHz": {"HSE06": 28.1, "DD-PBE0": 30.1, "r²SCAN": 35.6, "PBEsol": 38.6, "PBEsol on the mesh": 42.0}, "axial_b_MHz": {"HSE06": 1.37, "DD-PBE0": 1.39, "r²SCAN": 1.43, "PBEsol": 1.38, "PBEsol on the mesh": 1.41}, "principal_values_in_HSE06_MHz": [30.8, 27.0, 26.5], "axis_of_b_in_HSE06": "0.83 -0.43 -0.37", "quadrupole_coupling_eQVzz/h_MHz": {"HSE06": -1.91, "DD-PBE0": -1.94, "r²SCAN": -2.03, "PBEsol": -2.26, "PBEsol on the mesh": -2.08}, "η_in_HSE06": 0.5}, {"nucleus": "⁶⁹Ga", "count": 2, "place_Å": "1.57 -0.94 2.62", "from_the_nearest_atom_with_the_most_spin_Å": 3.2, "neighbours": "4 N at 1.95 to 1.96 Å", "spin_on_each_atom": {"HSE06": 0.008, "DD-PBE0": 0.009, "r²SCAN": 0.01, "PBEsol": 0.012, "PBEsol on the mesh": 0.012}, "spin_in_its_sphere_in_HSE06": {"s": 0.004, "p": 0.005, "d": 0.001}, "isotropic_a_MHz": {"HSE06": 22.7, "DD-PBE0": 24.5, "r²SCAN": 29.4, "PBEsol": 32.8, "PBEsol on the mesh": 35.0}, "axial_b_MHz": {"HSE06": 1.31, "DD-PBE0": 1.34, "r²SCAN": 1.39, "PBEsol": 1.36, "PBEsol on the mesh": 1.41}, "principal_values_in_HSE06_MHz": [25.3, 21.5, 21.2], "axis_of_b_in_HSE06": "0.82 -0.42 0.39", "quadrupole_coupling_eQVzz/h_MHz": {"HSE06": 2.85, "DD-PBE0": 2.85, "r²SCAN": 2.94, "PBEsol": 2.91, "PBEsol on the mesh": 2.99}, "η_in_HSE06": 0.82}, {"nucleus": "⁶⁹Ga", "count": 2, "place_Å": "-1.64 2.77 0.05", "from_the_nearest_atom_with_the_most_spin_Å": 3.22, "neighbours": "4 N at 1.92 to 1.95 Å", "spin_on_each_atom": {"HSE06": 0.013, "DD-PBE0": 0.014, "r²SCAN": 0.015, "PBEsol": 0.017, "PBEsol on the mesh": 0.019}, "spin_in_its_sphere_in_HSE06": {"s": 0.003, "p": 0.004, "d": 0.003}, "isotropic_a_MHz": {"HSE06": 19.0, "DD-PBE0": 20.8, "r²SCAN": 23.8, "PBEsol": 30.0, "PBEsol on the mesh": 31.4}, "axial_b_MHz": {"HSE06": 1.01, "DD-PBE0": 1.04, "r²SCAN": 1.05, "PBEsol": 1.04, "PBEsol on the mesh": 1.06}, "principal_values_in_HSE06_MHz": [21.0, 18.7, 17.3], "axis_of_b_in_HSE06": "0.86 -0.29 -0.41", "quadrupole_coupling_eQVzz/h_MHz": {"HSE06": 3.66, "DD-PBE0": 3.65, "r²SCAN": 3.64, "PBEsol": 3.02, "PBEsol on the mesh": 3.59}, "η_in_HSE06": 0.82}, {"nucleus": "⁶⁹Ga", "count": 1, "place_Å": "-1.62 -0.94 -2.55", "from_the_nearest_atom_with_the_most_spin_Å": 3.16, "neighbours": "4 N at 1.94 to 1.96 Å", "spin_on_each_atom": {"HSE06": 0.004, "DD-PBE0": 0.005, "r²SCAN": 0.006, "PBEsol": 0.007, "PBEsol on the mesh": 0.006}, "spin_in_its_sphere_in_HSE06": {"s": 0.003, "p": 0.003}, "isotropic_a_MHz": {"HSE06": 17.7, "DD-PBE0": 18.9, "r²SCAN": 22.8, "PBEsol": 26.3, "PBEsol on the mesh": 24.2}, "axial_b_MHz": {"HSE06": 1.06, "DD-PBE0": 1.07, "r²SCAN": 1.09, "PBEsol": 1.05, "PBEsol on the mesh": 1.05}, "principal_values_in_HSE06_MHz": [19.8, 16.7, 16.6], "axis_of_b_in_HSE06": "0.28 0.16 0.95", "quadrupole_coupling_eQVzz/h_MHz": {"HSE06": 4.85, "DD-PBE0": 4.94, "r²SCAN": 4.94, "PBEsol": 6.14, "PBEsol on the mesh": 5.45}, "η_in_HSE06": 0.12}, {"nucleus": "⁶⁹Ga", "count": 1, "place_Å": "-1.61 -0.93 2.62", "from_the_nearest_atom_with_the_most_spin_Å": 3.21, "neighbours": "4 N at 1.94 to 1.96 Å", "spin_on_each_atom": {"HSE06": 0.007, "DD-PBE0": 0.007, "r²SCAN": 0.009, "PBEsol": 0.01, "PBEsol on the mesh": 0.009}, "spin_in_its_sphere_in_HSE06": {"s": 0.003, "p": 0.004, "d": 0.001}, "isotropic_a_MHz": {"HSE06": 17.0, "DD-PBE0": 17.8, "r²SCAN": 22.2, "PBEsol": 23.8, "PBEsol on the mesh": 22.1}, "axial_b_MHz": {"HSE06": 1.02, "DD-PBE0": 1.03, "r²SCAN": 1.08, "PBEsol": 0.99, "PBEsol on the mesh": 0.98}, "principal_values_in_HSE06_MHz": [19.0, 16.0, 15.9], "axis_of_b_in_HSE06": "0.79 0.46 -0.40", "quadrupole_coupling_eQVzz/h_MHz": {"HSE06": -3.31, "DD-PBE0": -3.39, "r²SCAN": -3.34, "PBEsol": -4.09, "PBEsol on the mesh": -3.8}, "η_in_HSE06": 0.79}, {"nucleus": "⁶⁹Ga", "count": 2, "place_Å": "1.58 -0.95 -2.54", "from_the_nearest_atom_with_the_most_spin_Å": 3.14, "neighbours": "4 N at 1.94 to 1.96 Å", "spin_on_each_atom": {"HSE06": 0.004, "DD-PBE0": 0.004, "r²SCAN": 0.005, "PBEsol": 0.007, "PBEsol on the mesh": 0.006}, "spin_in_its_sphere_in_HSE06": {"s": 0.002, "p": 0.002}, "isotropic_a_MHz": {"HSE06": 11.4, "DD-PBE0": 12.4, "r²SCAN": 14.6, "PBEsol": 19.8, "PBEsol on the mesh": 17.5}, "axial_b_MHz": {"HSE06": 0.84, "DD-PBE0": 0.85, "r²SCAN": 0.83, "PBEsol": 0.87, "PBEsol on the mesh": 0.86}, "principal_values_in_HSE06_MHz": [13.1, 10.8, 10.3], "axis_of_b_in_HSE06": "-0.35 0.21 0.91", "quadrupole_coupling_eQVzz/h_MHz": {"HSE06": -3.36, "DD-PBE0": -3.37, "r²SCAN": -3.4, "PBEsol": -3.89, "PBEsol on the mesh": -3.51}, "η_in_HSE06": 0.95}, {"nucleus": "¹⁴N", "count": 1, "place_Å": "-0.01 -0.01 1.96", "from_the_nearest_atom_with_the_most_spin_Å": 1.96, "neighbours": "3 Ga at 1.95 to 1.96 Å and 1 Cr at 1.96 Å", "spin_on_each_atom": {"HSE06": -0.002, "DD-PBE0": 0.002, "r²SCAN": 0.008, "PBEsol": 0.01, "PBEsol on the mesh": 0.012}, "spin_in_its_sphere_in_HSE06": {"s": -0.005, "p": -0.025}, "isotropic_a_MHz": {"HSE06": -4.02, "DD-PBE0": -3.79, "r²SCAN": -2.57, "PBEsol": -2.55, "PBEsol on the mesh": -3.46}, "core's_part_of_a_in_HSE06_MHz": 0.5, "axial_b_MHz": {"HSE06": -0.76, "DD-PBE0": -0.74, "r²SCAN": -0.7, "PBEsol": -0.73, "PBEsol on the mesh": -0.7}, "principal_values_in_HSE06_MHz": [-5.55, -3.55, -2.97], "axis_of_b_in_HSE06": "0.12 0.07 0.99", "quadrupole_coupling_eQVzz/h_MHz": {"HSE06": -0.31, "DD-PBE0": -0.29, "r²SCAN": -0.28, "PBEsol": -0.16, "PBEsol on the mesh": -0.24}, "η_in_HSE06": 0.57}], "agreement_between_methods": {"about": "Each is against HSE06. The overlap is 1 − Σ|s − s′|/Σ(|s| + |s′|) over all atoms, and is 1 where their spins are the same. The counts and the mean are over the shells above that have a principal value of 5 MHz or more in HSE06, and the mean is of the changes' sizes, in the principal value whose axis lies nearest to that of HSE06's largest.", "DD-PBE0": {"overlap_of_the_atoms'_spins": 0.99, "shells_with_the_same_sign_of_a": "8 of 8", "same_strongest_shell": false, "mean_change_in_the_largest_principal_value_percent": 6}, "r²SCAN": {"overlap_of_the_atoms'_spins": 0.98, "shells_with_the_same_sign_of_a": "8 of 8", "same_strongest_shell": false, "mean_change_in_the_largest_principal_value_percent": 25}, "PBEsol": {"overlap_of_the_atoms'_spins": 0.93, "shells_with_the_same_sign_of_a": "8 of 8", "same_strongest_shell": false, "mean_change_in_the_largest_principal_value_percent": 39}}, "host_crystal": {"space_group": "P6_3mc", "primitive_cell_Å": ["3.1839 0.0000 0.0000", "-1.5920 2.7574 0.0000", "0.0000 0.0000 5.1846"], "supercell_matrix": [[3, -1, 1], [-2, -3, 2], [1, -2, -2]], "nearest_image_Å": 12.6}, "run_times": ["a rough start in PBEsol or PBEsol+U, an HSE06 relaxation, and the couplings in HSE06 and then in the three other methods, and in PBEsol on a mesh, in VASP (156 atoms): 6,679 s on 32 vCPUs (Intel Xeon)."]}